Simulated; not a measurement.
{"formula": "Li3AlH6", "space_group": "R-3", "property": "surface energy and band edges", "of": {"face": "(1 1 -2 0)", "termination": "half a plane of Li, with 2 H at 0.56 Å beneath it as cut"}, "method": {"name": "r²SCAN on a slab, with HSE06 for the band edges that are marked so", "program": "dft", "known_error": "In our tests on ten faces, ionisation energies were on average 0.4 eV off in HSE06 and 0.8 in r²SCAN, and up to 1.1 and 1.7 too low (MgO), and seven faces' affinities 0.3 and 0.4 eV off on average, and up to 0.9 and 1.2; the surface energy is untested."}, "notes": ["The band edges are the crystal's own, and leave out the face's states in the gap.", "The cut leaves half of one plane on each side, and a face that ends in a whole plane can have very different values.", "The cut breaks 27.7 Li–H (1.92 to 2.08 Å) bonds per nm², for the two new faces together.", "The slab is bare and stoichiometric. A learned potential (PET-OMat) chose its cut and starting positions, from which r²SCAN relaxed it, with its middle held. A reconstruction may have been missed.", "The remaining notes are on the crystal's structure and ground state.", "The gap in r²SCAN is typically 20 to 30% too narrow, by our tests."], "caution": "Some of these results are doubtful; see the notes after them.", "structure": {"cell": {"a": 7.984, "c": 9.411}, "sites": [["Li", "18f", 0.0431, 0.2685, 0.2078], ["Al", "3a", 0, 0, 0], ["Al", "3b", 0, 0, 0.5], ["H", "18f", 0.0227, 0.1828, 0.8883], ["H", "18f", 0.027, 0.195, 0.4003]], "relaxed_in": "r²SCAN", "starting_structure": "a measured one, of the deuterated compound, from the Crystallography Open Database", "slab": {"atoms": 100, "thickness_A": 20.0, "surface_cell": {"a": 5.58, "b": 7.79, "gamma": 92.1}}}, "values": {"surface_energy_J_per_m2": 0.45, "ionisation_energy_eV": 4.8, "electron_affinity_eV": 0.58, "ionisation_energy_hse06_eV": 5.18, "electron_affinity_hse06_eV": 0.47, "gap_at_face_eV": 3.81, "empty_surface_states_below_conduction_bottom_eV": 0.41, "tensile_surface_stress_averaged_over_directions_N_per_m": -0.1, "outer_atoms_move_out_from_slab_middle_A": {"Li": -0.51}}, "ground_state": {"method": "r²SCAN", "program": "dft", "energy_above_hull_meV_per_atom": 0, "magnetic_order": "none"}, "notes_on_the_results": {"notes": ["The lowest of the face's empty states lies only 0.99 eV under the vacuum level, and so may reach well outside the face."]}, "run_times": {"this_property": ["The learned potential PET-OMat, first guess at the structure, which DFT may not use (20 atoms): 10 s on 4 vCPUs (AMD EPYC).", "The learned potential PET-OMat, screening and relaxations of candidate slabs, 4 runs: from 87 s (at most 128 atoms, 1 face) to 11 min (at most 128 atoms, 13 faces) on 16 vCPUs, summing to 17 min.", "r²SCAN relaxation in a fixed cell (60 atoms, 9 k-points, cell with vacuum, 3 steps): 3 s on one H100 GPU.", "r²SCAN relaxation in a fixed cell (60 atoms, 9 k-points, cell with vacuum, 5 steps): 15 s on 16 vCPUs (AMD EPYC).", "r²SCAN single point (60 atoms, 12 k-points, cell with vacuum): 7 s on 16 vCPUs (AMD EPYC).", "r²SCAN single point, 3 runs: from 7 s (20 atoms, 84 k-points) to 29 s (60 atoms, 12 k-points, cell with vacuum) on 4 vCPUs, summing to 62 s.", "r²SCAN relaxation in a fixed cell, 4 runs (cell with vacuum): from 23 s (100 atoms, 9 k-points, 3 steps) to 80 s (180 atoms, 3 k-points, 7 steps) on 16 vCPUs (Intel Xeon), summing to 2.6 min.", "r²SCAN single point, 7 runs (cell with vacuum): from 7 s (60 atoms, 6 k-points) to 73 s (180 atoms, 8 k-points) on 16 vCPUs, summing to 3.1 min.", "r²SCAN single point (20 atoms, 112 k-points): 21 s on 4 vCPUs (Intel Xeon).", "r²SCAN single point with band energies, 3 runs (cell with vacuum): from 31 s (100 atoms, 12 k-points, bands at 29 k-points) to 2.5 min (180 atoms, 8 k-points, bands at 22 k-points) on 16 vCPUs (Intel Xeon), summing to 3.5 min.", "r²SCAN single point with band energies, 2 runs (20 atoms, bands at 1 k-point): 6 s (32 k-points) and 6 s (54 k-points) on 4 vCPUs (Intel Xeon).", "HSE06 single point with band energies (20 atoms, 32 k-points, bands at 3 k-points): 5 s on 16 vCPUs (AMD EPYC).", "HSE06 single point, 3 runs (cell with vacuum): from 39 s (60 atoms, 6 k-points) to 2.6 min (120 atoms, 3 k-points) on 16 vCPUs (Intel Xeon), summing to 5.2 min.", "Together these used 8.6 vCPU-hours and 3 s of an H100.", "These runs were for 3 cuts of its faces together."]}}